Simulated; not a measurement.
{"formula": "SrAg2ZnF8", "space_group": "P-1", "property": "magnetic ground state among collinear orders", "method": {"name": "r²SCAN", "program": "dft", "known_error": "On insulators without a U in our tests, it told rightly whether a magnet has a net moment or is an antiferromagnet in 124 of 135, missed measured ordered moments by 0.4 μB on average, and gave an order to 9 of 22 that really have none. Its competing phases and elements may have used one too. Put on one zero, their energies agreed within 0.13 meV per atom in nine of ten, but about one magnetic run in fifty ended in another state."}, "notes": ["The moments are spins alone, and a site's is that within a sphere whose radius is about 0.4 of its atom's shortest bond.", "A label such as F1 counts that element's sites, in the structure's order."], "caution": "Some of these results are doubtful; see the notes after them.", "structure": {"cell": {"a": 4.373, "b": 5.242, "c": 7.431, "alpha": 84.18, "beta": 90.22, "gamma": 87.61}, "sites": [["Ag", "2i", 0.4755, 0.4891, 0.2697], ["Sr", "1a", 0, 0, 0], ["Zn", "1b", 0, 0, 0.5], ["F", "2i", 0.1198, 0.7671, 0.3007], ["F", "2i", 0.1343, 0.766, 0.7356], ["F", "2i", 0.3532, 0.2307, 0.4852], ["F", "2i", 0.4443, 0.2599, 0.9619]], "relaxed_in": "r²SCAN", "starting_structure": "a calculated one from the Alexandria database"}, "values": {"magnetic_order": "antiferromagnetic", "kind_of_order_is_decided_in_this_method": true, "net_moment_μB_per_formula_unit": 0.0, "site_moments_μB": {"Ag": [0.56, -0.56], "F1": [0.09, -0.09], "F2": [0.08, -0.08], "F3": [0.11, -0.11], "F4": [0.1, -0.1]}, "list_of_orders": [{"order": "the ground state's order (spins opposed in all of the Ag–Ag pairs at 3.44 Å, none at 4.00 Å, none at 4.37 Å and all at 5.24 Å)", "energy_meV_per_magnetic_atom": -9.0}, {"order": "spins opposed in none of the Ag–Ag pairs at 3.44 Å, none at 4.00 Å, all at 4.37 Å and none at 5.24 Å", "energy_meV_per_magnetic_atom": -8.9}, {"order": "spins opposed in all of the Ag–Ag pairs at 3.44 Å, all at 4.00 Å, none at 4.37 Å and all at 5.24 Å", "energy_meV_per_magnetic_atom": -7.9}, {"order": "spins opposed in none of the Ag–Ag pairs at 3.44 Å, all at 4.00 Å, all at 4.37 Å and none at 5.24 Å", "energy_meV_per_magnetic_atom": -7.9}, {"order": "parallel spins", "energy_meV_per_magnetic_atom": 0}]}, "ground_state": {"method": "r²SCAN", "program": "dft", "energy_above_hull_meV_per_atom": 60}, "notes_on_the_results": {"notes": ["By their coarse meshes of k-points, the list's energies can be several meV off.", "Spins are opposed in all of the Ag–Ag pairs at 3.44 Å and in none at 4.00 Å. The spins form (011) layers 2.2 to 2.3 Å apart, two up and two down.", "This is the lowest state found from 17 collinear starts. The list's distances and energies, per Ag, are from rougher runs with fewer k-points, on the structure relaxed from parallel spins. With the full k-points, and relaxed only where that promised a gain, this state lies 9.0 meV per Ag below parallel spins. Relaxing this order promised next to no gain, so its structure is the one to which the parallel start relaxed. The list leaves out further states, from −6.7 up.", "Without a U, the gap in r²SCAN of a compound with moments on an open d shell can be several times too narrow."]}}